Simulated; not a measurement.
{"formula": "La4Cu4O4Se3S", "space_group": "P4mm", "property": "elastic stiffness", "method": {"name": "r²SCAN, from the stresses under strains of about 1% with the atoms relaxed, at 0 K", "program": "dft", "known_error": "In our tests of r²SCAN on semiconductors and insulators without moments, the bulk modulus was typically 6% from the measured one (167 crystals), and the shear modulus 4%, mostly too high (57)."}, "notes": ["The constants are the independent ones, in Voigt's notation, with x along a and y in the plane of a and b.", "The first three moduli are a polycrystal's, as Hill's means of Reuss's and Voigt's bounds, and they give the sound speeds and the Debye temperature. The hydrostatic bulk modulus is a single crystal's, in the limit of zero pressure. The minimum conductivity is Cahill's estimate of what vibrations alone would carry in the same solid fully disordered, at high temperature, and isn't the crystal's.", "An elastically stable crystal can still have unstable vibrations.", "The remaining notes are on the crystal's structure and ground state.", "r²SCAN puts Cu's and Ag's filled d levels too high, so such a compound's gap is typically 0.6 to 1.1 eV too narrow, and can close."], "values": {"bulk_modulus_GPa": 83.6, "shear_modulus_GPa": 40.2, "young_modulus_GPa": 104, "poisson_ratio": 0.29, "elastically_stable": true, "elastic_constants_GPa": {"C11": 153, "C12": 65.1, "C13": 57.6, "C33": 103, "C44": 34.8, "C66": 62.4}, "density_g_per_cm3": 6.64, "hydrostatic_bulk_modulus_GPa": 81.7, "bulk_modulus_bounds_GPa": [81.7, 85.5], "shear_modulus_bounds_GPa": [38.8, 41.7], "universal_anisotropy_index": 0.41, "bulk_over_shear_modulus": 2.08, "young_moduli_along_x_y_z_GPa": [112, 112, 72.6], "linear_compressibilities_along_x_y_z_per_TPa": [2.87, 2.87, 6.5], "longitudinal_sound_speed_km_per_s": 4.55, "transverse_sound_speed_km_per_s": 2.46, "mean_sound_speed_km_per_s": 2.75, "debye_temperature_K": 313, "minimum_lattice_thermal_conductivity_W_per_m_K": 0.77}, "structure": {"cell": {"a": 5.717, "c": 8.737}, "sites": [["La", "1a", 0, 0, 0.0003], ["La", "1b", 0.5, 0.5, 0.0017], ["La", "2c", 0.5, 0, 0.2855], ["Cu", "4d", 0.2642, 0.2642, 0.634], ["O", "4d", 0.2501, 0.2501, 0.1433], ["Se", "1a", 0, 0, 0.4802], ["Se", "2c", 0.5, 0, 0.806], ["S", "1b", 0.5, 0.5, 0.4736]], "relaxed_in": "r²SCAN", "starting_structure": "a calculated one from the Materials Project"}, "ground_state": {"method": "r²SCAN", "program": "dft", "energy_above_hull_meV_per_atom": 0, "magnetic_order": "none"}, "run_times": {"this_property": ["r²SCAN relaxation in a fixed cell for the elastic constants, 4 runs (16 atoms, 64 k-points, 4 steps): 26 to 41 s each on 16 vCPUs (AMD EPYC), summing to 2.1 min.", "r²SCAN relaxation in a fixed cell for the elastic constants (16 atoms, 64 k-points, 4 steps): 82 s on 4 vCPUs (AMD EPYC).", "Together these used 40 vCPU-minutes."]}}